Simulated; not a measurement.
{"formula": "Ag4RhF7", "space_group": "F-43m", "property": "Raman spectrum", "method": {"name": "harmonic modes at Γ, from force constants, Born charges and Raman tensors by perturbation theory in r²SCAN, with Placzek's formula for a powder's areas at 532 nm and 300 K, off resonance", "program": "The DFT code, with our own scripts for the modes, their symmetries and their areas", "known_error": "In our tests on 40 insulators, half of 110 measured Raman lines were met within 1.4%, and nine in ten within 7%; none of those crystals had an imaginary mode at Γ."}, "notes": ["Strongest means of largest area. Widths aren't calculated, and a narrow line may stand taller.", "Only a few kinds of bond are examined in naming a mode's motion, so it may also stretch others.", "Stability away from Γ wasn't calculated.", "The remaining notes are on the crystal's structure and ground state.", "r²SCAN puts Cu's and Ag's filled d levels too high, so such a compound's gap is typically 1 to 2 eV too narrow, and can close."], "caution": "Some of these results are doubtful; see the notes after them.", "structure": {"cell": {"a": 9.595}, "sites": [["Ag", "16e", 0.3894, 0.3894, 0.3894], ["Rh", "4a", 0, 0, 0], ["F", "4c", 0.25, 0.25, 0.25], ["F", "24f", 0.2072, 0, 0]], "relaxed_in": "r²SCAN", "starting_structure": "a calculated one, made by putting other elements into a structure from the Materials Project or the Crystallography Open Database and relaxing it with the learned potential PET-OMat"}, "values": {"lines_allowed_by_symmetry": 10, "strongest_line_cm-1": null, "strongest_line_percent_of_area": null, "strongest_line_efficiency_1e-9_per_cm_per_sr": null, "total_efficiency_1e-9_per_cm_per_sr": null, "lines": [{"frequency_cm-1": 45, "symmetry": "T2", "area_percent_of_strongest": null, "kinetic_energy_and_motion": "Ag 74%, F 18%"}, {"frequency_cm-1": 105, "symmetry": "E", "area_percent_of_strongest": null, "kinetic_energy_and_motion": "Ag 99%"}, {"frequency_cm-1": 112, "symmetry": "T2", "area_percent_of_strongest": null, "kinetic_energy_and_motion": "F 55%, Ag 37%"}, {"frequency_cm-1": 140, "symmetry": "A1", "area_percent_of_strongest": null, "kinetic_energy_and_motion": "Ag 100%"}, {"frequency_cm-1": 202, "symmetry": "T2", "area_percent_of_strongest": null, "kinetic_energy_and_motion": "F 68%, Rh 20%; bends RhF₆ groups"}, {"frequency_cm-1": 243, "symmetry": "T2", "area_percent_of_strongest": null, "kinetic_energy_and_motion": "F 75%, Rh 16%; stretches Ag–F"}, {"frequency_cm-1": 292, "symmetry": "T2", "area_percent_of_strongest": null, "kinetic_energy_and_motion": "F 91%; bends RhF₆ groups"}, {"frequency_cm-1": 484, "symmetry": "T2", "area_percent_of_strongest": null, "kinetic_energy_and_motion": "F 73%, Rh 27%; stretches Rh–F antisymmetrically"}, {"frequency_cm-1": 495, "symmetry": "E", "area_percent_of_strongest": null, "kinetic_energy_and_motion": "F 99%; stretches Rh–F antisymmetrically"}, {"frequency_cm-1": 539, "symmetry": "A1", "area_percent_of_strongest": null, "kinetic_energy_and_motion": "F 100%; stretches Rh–F symmetrically"}], "optical_modes_by_where_symmetry_allows_them": {"Raman": "2A1 + 2E", "Raman and infrared": "6T2", "neither Raman nor infrared": "3T1"}, "mean_electronic_permittivity": 3.47}, "ground_state": {"method": "r²SCAN", "program": "dft", "energy_above_hull_meV_per_atom": 108, "magnetic_order": "none"}, "notes_on_the_results": {"notes": ["Its lines under 50 cm⁻¹ aren't counted among the strongest, in the shares or in the efficiencies. They lie close to the laser's own line, and their areas go nearly as the inverse square of an unsure frequency. As calculated, and in percent of the strongest line above 50 cm⁻¹, the area is 21 at 45 cm⁻¹.", "By the unsettled areas, the line of largest area above 50 cm⁻¹, at 495 cm⁻¹ and of symmetry E, has an efficiency of 849 × 10⁻⁹ per cm and steradian, and 36% of the area of all the transverse lines above 50 cm⁻¹. Together, they have 2384 × 10⁻⁹ per cm and steradian.", "The line at 539 cm⁻¹ is 98% as strong as the strongest, so a small error could make them change places.", "No strongest line or area counts as a value, since the structure is unstable as calculated.", "For the three strongest lines above 50 cm⁻¹ by the unsettled areas, the sites with at least 15% of the kinetic energy are: F2 (99%) in the E line at 495 cm⁻¹; F2 (100%) in the A1 line at 539 cm⁻¹; F1 (43%), F2 (32%) and Rh (16%) in the T2 line at 243 cm⁻¹. An element's sites are numbered in the structure's order.", "With a least direct gap of only 0.70 eV in r²SCAN, the Raman strengths are rough, and in our test a gap of 1.2 eV gave ZnO the wrong strongest line. They grow fast as a gap narrows, so any error in the gap shows in them, and a laser of 2.33 eV that is near the real gap, or above it, gives other strengths, by resonance.", "An imaginary frequency means that in r²SCAN the crystal would distort along that vibration. Moving the atoms along the vibration at 41i cm⁻¹ would lower the space group to I-4, R3 or Cm, or further, depending on how its components are combined.", "Polar modes are given at their transverse frequencies, with only the Raman area that is scattered within about 15 cm⁻¹ of those. Their longitudinal and oblique waves scatter at other frequencies, up to 546 cm⁻¹, and are left out of the lines, the total and the shares.", "An imaginary mode, T1 at 41i cm⁻¹, isn't Raman-active, and so isn't among the lines."]}, "run_times": {"this_property": ["r²SCAN DFPT Γ-point phonons, permittivity and Born charges with their ground state (12 atoms, 6×6×6 k-mesh, further k-points of its own for the field's response): 97 s on 16 vCPUs (AMD EPYC).", "r²SCAN DFPT Raman tensors and χ⁽²⁾ with their ground state (12 atoms, 4×4×4 k-mesh, 5×5×5 k-mesh for the density and further k-points of its own for the field's response): 49 s on 16 vCPUs (AMD EPYC).", "Together these used 39 vCPU-minutes."]}}